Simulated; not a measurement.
{"formula": "RbFeCl3·2H2O", "space_group": "Pcca", "property": "refractive index and optical absorption", "method": {"name": "r²SCAN+U by independent particles, moved to HSE06's gap, without excitons, local fields, phonons or spin–orbit coupling", "program": "dft", "known_error": "We have no test on magnets, and in our tests on 54 other crystals with direct gaps over 1.2 eV, it missed the refractive index measured below the gap by 3% on average."}, "notes": ["In a magnet one shift for all transitions is crude, and those within an ion's own shell, which colour many such crystals, are missing.", "The onsets share the error of HSE06's gap. In our tests on 44 magnetic insulators of 3d metals, HSE06 missed the measured gap, mostly an edge of absorption, by 0.7 eV on average, and was usually too wide.", "The remaining notes are on the crystal's structure and ground state.", "In our tests on five chlorides and bromides, the gap in r²SCAN with a U was up to 1.5 eV too narrow.", "r²SCAN+U can choose the wrong magnetic order, or give one to a crystal that really has none."], "structure": {"cell": {"a": 8.923, "b": 6.907, "c": 11.308}, "sites": [["Rb", "4d", 0.25, 0, 0.1517], ["Fe", "4c", 0, 0.4693, 0.25], ["O", "8f", 0.0717, 0.3146, 0.8691], ["H", "8f", 0.0227, 0.3041, 0.9462], ["H", "8f", 0.1791, 0.299, 0.8835], ["Cl", "4e", 0.25, 0.5, 0.1486], ["Cl", "8f", 0.0869, 0.2129, 0.3904]], "relaxed_in": "r²SCAN+U (U = 2.5 eV on Fe)", "starting_structure": "a measured one, of the deuterated compound, from the Crystallography Open Database"}, "values": {"refractive_index_at_long_wavelengths": 1.66, "electronic_permittivity": 2.74, "refractive_index_at_589_nm": 1.68, "refractive_index_at_589_nm_by_polarisation": {"along a": 1.71, "along b": 1.64, "along c": 1.67}, "birefringence_at_long_wavelengths": 0.063, "birefringence_at_589_nm": 0.067, "abbe_number": 45, "onset_of_direct_absorption_at_1_per_μm_eV": 5.12, "onset_above_band_gap_eV": 1.06, "onset_of_direct_absorption_at_10_per_μm_eV": 5.22, "direct_absorption_at_589_nm_per_μm": 0, "efficiency_of_an_ideal_solar_cell_0.5_μm_thick_by_direct_absorption_percent": 0.0}, "ground_state": {"method": "r²SCAN+U", "program": "dft", "energy_above_hull_meV_per_atom": 0, "magnetic_order": "antiferromagnetic"}, "notes_on_the_results": {"notes": ["Every transition is moved up by 0.68 eV, which makes the least direct gap 4.06 eV, as in HSE06. That is also its band gap.", "The transition across r²SCAN+U's least direct gap, at Γ, is forbidden or nearly so: its Kane energy 2|p|²/m is under 0.01 eV. The first transition at that point whose mean Kane energy is 1 eV or more lies 2.47 eV higher.", "Direct absorption that is under 1 per μm, but can still matter in a thick piece, begins at the least direct gap of 4.06 eV.", "The polarisations' onsets lie close together: their spread, from where one reaches 1 per μm to where all do, is 0.05 eV.", "Up to 11 eV, the mean ε₂, smoothed, has peaks of 0.40 at 5.2 eV, 0.56 at 6.0 eV and 1.4 at 7.5 eV."]}, "run_times": {"this_property": ["HSE06 single point with band energies (44 atoms, 12 k-points, bands at 7 k-points, spin-polarised): 2.4 min on 32 vCPUs (AMD EPYC).", "r²SCAN+U single point with independent-particle optics, 2 runs (44 atoms, 72 k-points, spin-polarised): 3.2 min (1 k-point for the optics, 92 empty bands) and 42 min (163 empty bands) on 16 vCPUs (AMD EPYC).", "Together these used 13 vCPU-hours."]}}